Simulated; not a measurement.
{"formula": "Na3Sr3AlP4", "space_group": "P6_3mc", "property": "effective masses", "method": {"name": "r²SCAN+rVV10 without spin–orbit coupling or phonons, as the bare bands' conductivity masses, averaged over each edge's carriers at 300 K", "program": "The DFT code and BoltzTraP2 26.3.1", "known_error": "In our tests against HSE06 with spin–orbit coupling, r²SCAN's mean masses were 8% off for the electrons of 12 semiconductors and 13% off for the holes of nine, which were mostly too light."}, "notes": ["A carrier's mass is the harmonic mean over directions.", "The distance to the next band is the least at one k-point, among the states within 0.1 eV of the edge.", "The remaining notes are on the crystal's structure and ground state.", "The gap in r²SCAN+rVV10 is typically 20 to 30% too narrow, by our tests."], "structure": {"cell": {"a": 9.349, "c": 7.361}, "sites": [["Na", "6c", 0.1335, 0.8665, 0], ["Sr", "6c", 0.4757, 0.5243, 0.3325], ["Al", "2b", "1/3", "2/3", 0.7105], ["P", "2b", "1/3", "2/3", 0.0441], ["P", "6c", 0.1913, 0.8087, 0.6144]], "relaxed_in": "r²SCAN+rVV10", "starting_structure": "a calculated one from the Materials Project"}, "values": {"electron_mass_mₑ": 0.37, "electron_masses_by_direction_mₑ": {"in the ab plane": 0.34, "along c": 0.44}, "electron_density_of_states_mass_mₑ": 0.35, "effective_density_of_conduction_states_at_300_K_per_cm3": 5.1e+18, "conduction_bottom_at": "Γ", "distance_to_the_next_conduction_band_eV": 0.6, "hole_mass_mₑ": 0.83, "hole_masses_by_direction_mₑ": {"in the ab plane": 1.7, "along c": 0.41}, "hole_density_of_states_mass_mₑ": 0.94, "effective_density_of_valence_states_at_300_K_per_cm3": 2.3e+19, "valence_top_at": "Γ", "distance_to_the_next_valence_band_eV": 0.11}, "ground_state": {"method": "r²SCAN+rVV10", "program": "dft", "energy_above_hull_meV_per_atom": 0, "magnetic_order": "none"}, "run_times": {"this_property": ["r²SCAN+rVV10 single point with band energies, 6 runs (22 atoms, 3×3×3 k-mesh): from 5 s (bands at 13 k-points) to 30 s (bands at 320 k-points) on 16 vCPUs (AMD EPYC), summing to 96 s.", "BoltzTraP2, band interpolation and Boltzmann transport (22 atoms, 6 bands, 125 irreducible k-points): 7 s on 4 vCPUs (AMD EPYC).", "Together these used 26 vCPU-minutes."]}}